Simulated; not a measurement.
{"formula": "TmNi2B2C", "space_group": "I4/mmm", "property": "sound speeds, the Debye temperature, and rough estimates of the thermal conductivity", "method": {"name": "Christoffel's equation for sound, starting from the crystal as relaxed in LDA", "program": "dft", "run_in": "LDA", "by_quantity": ["Debye temperature, longitudinal speed of sound, transverse speed of sound: LDA, from the elastic constants"], "in_general": "The elastic constants, from strained cells in the ground state's own method, give the speeds and the Debye temperature. Cahill's model gives the conductivity of a glass, and Slack's formula a rough one for the crystal, with no scattering calculated and the anharmonicity guessed from Poisson's ratio. In our test on 51 measured crystals, with r²SCAN's elastic constants, Slack's was typically off by a factor of 2.6, either way. The ground state's own program gives the stresses. Our own scripts fit the elastic constants to them, and apply the published formulas.", "caveats": ["Our PAW files hold the 4f electrons of Tm in the core, as those of a trivalent ion, so its 4f moments and levels are left out unless a method treats that shell by name."]}, "values": {"longitudinal_sound_speed_of_a_polycrystal_in_km/s": 6.15, "shear_sound_speed_of_a_polycrystal_in_km/s": 3.07, "Debye_mean_of_the_sound_speeds_in_km/s": 3.39, "highest_sound_speed_in_any_direction_in_km/s": 6.86, "lowest_sound_speed_in_any_direction_in_km/s": 2.69, "acoustic_impedance_of_a_polycrystal_in_MRayl": 54.2, "Debye_temperature_from_the_elastic_constants_in_K": 468, "least_lattice_thermal_conductivity_at_300_K_by_Cahill's_model_in_W/(m_K)": 1.22, "lattice_thermal_conductivity_at_300_K_by_Slack's_formula_in_W/(m_K)": null}, "structure": {"cell": {"a": 3.422, "c": 10.298}, "sites": [["Tm", "2a", 0, 0, 0], ["Ni", "4d", 0, 0.5, 0.25], ["B", "4e", 0, 0, 0.3566], ["C", "2b", 0, 0, 0.5]], "relaxed_in": "LDA", "starting_structure": "a calculated one from the Materials Project"}, "notes_on_the_results": {"notes": ["Sound, from the elastic constants by the DFT code's LDA: in a polycrystal 6.15 km/s lengthwise and 3.07 in shear, from a bulk modulus of 222 GPa, a shear modulus of 83.0 GPa and a density of 8.81 g/cm³. Its acoustic impedance is 54.2 MRayl.", "The three waves' speeds in km/s are 6.05, 4.28 and 2.69 along a; 6.08, 2.69 and 2.69 along c. Over all directions they range from 2.69 to 6.86.", "Debye temperature: 468 K, from a mean speed of 3.39 km/s, which is over the single crystal's directions and weights the slowest waves most.", "Cahill's model gives 1.22 W/(m K) at 300 K for the conductivity that its lattice would have as a glass, which is roughly the least that it could have.", "In LDA it is a metal, whose electrons carry and scatter heat, so Slack's estimate is left out."]}, "run_times": {"this_calculation": ["LDA relaxation in a fixed cell for the elastic constants, 4 runs (6 atoms, 20×20×20 k-mesh, 4 steps): 29 to 55 s each on 16 vCPUs, summing to 3.0 min."]}}